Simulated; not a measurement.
{"formula": "Co2(TeO3)Cl2", "space_group": "P2_1/m", "property": "orbital make-up of the electronic states", "method": {"name": "r²SCAN+U+rVV10 (U = 2.3 eV on Co), with Löwdin's projections of the states", "program": "our DFT code", "known_error": "In our tests on eleven compounds of Cr to Ni, VASP's U, which acts on other orbitals than our DFT code's, gave the d states 1 to 9 points more of the valence edge, in one made the lowest empty state another band's, and moved the d states' centre up by up to 0.4 eV and the anion's p down by up to 0.6 in the five where those were compared, while another choice of orbitals often changes a share by 10 to 60% of itself."}, "notes": ["Our DFT code projects the states on free atoms' orbitals, made orthogonal by Löwdin's method, and our own script averages over energy, so counts and shares are approximate.", "A shell's centre is the mean energy of the middle 80% of its filled states, over all its element's atoms, and its marks are the means around their 10% and 90% points. Its count includes its share of the bonds, so a formally empty shell has one too.", "What a shell has below the lowest energy that is counted, as in the 2s bands of N, O and F, is left out, so its count can be short.", "Energies are from the valence-band top, and states are counted down to −12 eV, or −17 for Te 5s. A shell may have gaps between its marks, so its centre is a mean and needn't be a level. Weight in a distant band can pull a mark far out, and the centre too.", "The U lowers the filled states of the shell that it acts on and raises the empty ones, so these figures depend on its size.", "The shares of the highest filled and the lowest empty state are means over any states that are degenerate with them. Those within 0.3 eV can differ, since a flatter band nearby can outweigh that state.", "The rest of the states lies in shells that aren't named, such as most elements' outer s, or in no orbital, as between the atoms. Most metals' empty p shells aren't projected on, so their neighbours' counts and shares take in part of that weight.", "These states are calculated without spin–orbit coupling, which would split Te 5p.", "The remaining notes are on the crystal's structure and ground state.", "In our tests on oxides, the gap in r²SCAN with a U missed measured ones by 0.5 eV on average, and was about as often too wide as too narrow.", "r²SCAN+U+rVV10 can choose the wrong magnetic order, or give one to a crystal that really has none."], "caution": "The crystal's structure or ground state is in some doubt; see the notes after the results.", "structure": {"cell": {"a": 5.077, "b": 6.697, "c": 8.075, "beta": 106.44}, "sites": [["Co", "2a", 0, 0, 0], ["Co", "2e", 0.2557, 0.25, 0.7932], ["Te", "2e", 0.6023, 0.25, 0.2555], ["Cl", "2e", 0.1594, 0.25, 0.4924], ["Cl", "2e", 0.7441, 0.25, 0.7868], ["O", "2e", 0.2575, 0.25, 0.0705], ["O", "4f", 0.2442, 0.5408, 0.8409]], "relaxed_in": "r²SCAN+U+rVV10 (U = 2.3 eV on Co)", "starting_structure": "a calculated one from the Materials Project"}, "values": {"filled_shells": {"Co 3d": {"electrons_per_atom": 7.2, "centre_eV": -2.82, "lower_mark_eV": -5.3, "upper_mark_eV": -0.6}, "Te 5s": {"electrons_per_atom": 1.4, "centre_eV": -8.54, "lower_mark_eV": -10.6, "upper_mark_eV": -1.5}, "Te 5p": {"electrons_per_atom": 1.9, "centre_eV": -4.63, "lower_mark_eV": -6.5, "upper_mark_eV": -1.3}, "Cl 3p": {"electrons_per_atom": 5.6, "centre_eV": -2.32, "lower_mark_eV": -4.8, "upper_mark_eV": -0.6}, "O 2p": {"electrons_per_atom": 5.1, "centre_eV": -3.44, "lower_mark_eV": -6.7, "upper_mark_eV": -1.0}}, "shares_within_0.3_eV_of_the_valence_band_top_percent": {"Cl 3p": 31, "O 2p": 31, "Co 3d": 27, "Te 5p": 5, "Te 5s": 4, "the rest": 2}, "shares_within_0.3_eV_of_the_conduction_band_bottom_percent": {"Co 3d": 88, "Te 5p": 4, "O 2p": 3, "Cl 3p": 1, "the rest": 3}, "shares_of_the_highest_filled_state_percent": {"O 2p": 32, "Cl 3p": 28, "Co 3d": 26, "Te 5p": 6, "Te 5s": 5, "the rest": 2}, "shares_of_the_lowest_empty_state_percent": {"Co 3d": 82, "Te 5p": 8, "O 2p": 3, "Cl 3p": 1, "the rest": 5}}, "ground_state": {"method": "r²SCAN+U+rVV10", "program": "our DFT code", "energy_above_hull_meV_per_atom": 0, "magnetic_order": "antiferromagnetic"}, "notes_on_the_results": {"notes": ["The remaining notes are on the crystal's structure and ground state.", "The electrons with a U may settle in several states, and this is the lowest that a search found in this cell."]}, "run_times": {"this_property": ["Our DFT code, r²SCAN+U+rVV10 single point with density of states (32 atoms, 48 k-points, 378-point k-mesh for the density of states, spin-polarised): 6.3 min on 16 vCPUs (AMD EPYC)."]}}